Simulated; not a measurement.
{"formula": "Y", "space_group": "P6_3/mmc", "property": "the elastic constants, and the bulk, shear and Young's moduli", "method": {"name": "small strains, starting from the crystal as relaxed in MS2", "program": "VASP 6.6.1", "run_in": "MS2", "as_run": ["VASP strained the relaxed crystal, in MS2."], "in_general": "The cell is strained slightly along each independent direction, its atoms are relaxed, and the elastic constants are read from the stresses, in the ground state's own method and magnetic order. The moduli are Hill's means for a dense polycrystal at 0 K. They say how a perfect crystal gives at first, and nothing of when it yields or breaks. Our DFT code, VASP or ABINIT gives the forces and stresses, and our own scripts fit the constants to them. Outside our DFT code they also relax the atoms, and they correct VASP's stress for its cutoff.", "caveats": ["In our tests on magnetic metals, MS2's runs in VASP on one structure settled in states up to 0.17 eV per atom apart."]}, "notes": ["VASP strained the relaxed crystal, in MS2."], "structure": {"cell": {"a": 3.639, "c": 5.808}, "sites": [["Y", "2c", "1/3", "2/3", 0.25]], "relaxed_in": "MS2", "starting_structure": "a measured one from the Crystallography Open Database"}, "values": {"bulk_modulus_in_GPa": 42, "shear_modulus_in_GPa": 30, "Young's_modulus_in_GPa": 73}, "notes_on_the_results": {"notes": ["Elastic constants in GPa (atoms relaxed under strains of about 2%, x along a and y in the plane of a and b): C₁₁ = 84.9, C₁₂ = 28.7, C₁₃ = 18.2, C₃₃ = 82.4, C₄₄ = 30.3.", "A polycrystal, by Hill's mean: bulk modulus 42.4 GPa, shear modulus 30.1 GPa, Young's modulus 73.1 GPa, Poisson's ratio 0.21."]}, "run_times": {"this_calculation": ["The learned potential PET-OMat, finite-difference Hessian to precondition DFT's relaxation, 5 runs (2 atoms): 1 to 8 s each on 4 vCPUs (Intel Xeon), summing to 18 s.", "VASP, MS2 relaxation in a fixed cell for the elastic constants, 3 runs (2 atoms, 6,776 k-points, spin-polarised, 1 step): 4.8 to 15 min each on 16 vCPUs (AMD EPYC), summing to 26 min.", "VASP, MS2 relaxation in a fixed cell for the elastic constants, 2 runs (2 atoms, 6,776 k-points, spin-polarised, 3 steps): 2.4 to 2.8 h each on 32 vCPUs (AMD EPYC).", "Together these used 173 vCPU-hours."]}}